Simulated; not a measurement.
{"material": "amorphous SiO₂/largely crystalline HfO₂ with an oxide layer of 50% Al and 50% B", "family": "dipole layers between amorphous silica and largely crystalline hafnia", "design": {"dopant": "Al", "codopant": "B", "share": 50}, "added_cations_1e14_per_cm2": {"Al": 3.63, "B": 3.63}, "method": "Learned potentials made this structure. NEP89 quenched the two films, and PET-MAD relaxed them, and then, with every mass set to 25 u, melted the middle of the stack at 5000 K, held it at 3200 K for 4.5 ps, cooled it to 1400 K in 9 ps and then to 100 K, and relaxed it. r²SCAN at 500 eV (PAW, Γ point, dipole correction) then relaxed it for up to 12 steps, towards 0.12 eV/Å. Atoms tagged 0 stayed where the potentials put them, and those tagged 2 moved as one body. The undoped stacks' and crystalline oxides' values were calculated beforehand in the DFT code, with the same PAW files. A threshold shift is the vacuum step of a blank, which is the same stack with a layer of HfO₂, less this stack's.", "check_against_measurements": "This method missed its check: for six elements, differences between mean shifts were 0.32 V off, where 0.25 was allowed and predicting no change gives 0.44. That supports a large change's direction, and not its size. The other quantities are unchecked. Measured with Al alone, in other stacks: +40 mV for each 10¹⁴/cm² (Suarez-Segovia et al., IEEE Electron Device Letters), and +0.12 V for 0.56 nm of its oxide (Zheng et al., IEEE Transactions on Electron Devices, 2022). No measured shift was compared for B.", "limits": "There is no silicon channel, gate metal or fixed charge, and the layer was put at the interface by hand. The potentials have no explicit long-range electrostatics. PET-MAD's energies favour large dipoles more than r²SCAN's do, so it probably exaggerates differences between layers. The slab's free faces can set its gap. The melt's height is fixed by an assumed volume for each oxide, which the added thickness mostly repeats.", "note": "This is one small glass. Its step scatters from glass to glass by 0.6 to 1.2 V, depending on the layer, so only the mean of many is a prediction. A state's shares are as the DFT code divides it among the atoms, and another division would give other shares.", "zero_of_the_shifts": "The blank only adds HfO₂ to HfO₂, which should shift nothing, yet its vacuum step lies 0.26 ± 0.05 V from that of the stack with no layer, for an unknown cause. So the zero of these shifts is unsure by about that much, and those from the blank were mostly more negative than the measured ones.", "threshold_shift_of_all_cells_V": {"mean": 0.003, "standard_error": 0.094, "cells": 128, "mean_from_the_stack_with_no_layer": 0.268}, "r2SCAN": {"vacuum_step_hafnia_less_silica_eV": -2.467, "slab_gap_eV": 3.868, "highest_filled_state_shares": {"Si": 0.03, "O": 0.97, "Hf": 0.0, "Al": 0.01, "B": 0.0}, "lowest_empty_state_shares": {"Si": 0.0, "O": 0.4, "Hf": 0.6, "Al": 0.0, "B": 0.0}, "threshold_shift_V": 0.325, "largest_force_left_eV_per_angstrom": 0.102, "dopants": {"Al": {"effective_coordination_number": 3.86, "oxygen_bond_angstrom": 1.78, "share_of_its_oxygens_on_Si": 0.73, "share_of_its_oxygens_on_Hf": 0.2}, "B": {"effective_coordination_number": 2.98, "oxygen_bond_angstrom": 1.366, "share_of_its_oxygens_on_Si": 0.09, "share_of_its_oxygens_on_Hf": 0.73}}, "Si_O_Si_bridges": 40, "oxygens_on_one_Si": 17, "O_O_bonds": 0}, "structure_from_the_learned_potentials": {"cell_angstrom": [10.5, 10.5, 29.0], "elements": "Si Si O O O Si O Si Si O O Si O O Si O O O O O O Si O O Si Si Si Si O O O Si O O O O Si O Si O O O O O Si O O O Si O O Si O Si O O Si O O O Si O Si O O O O O Si O Si O Hf O Hf O O O O O O O O O Hf Hf Hf Hf O O O O O O O Hf Hf Hf O O O O O Hf Hf O O O O Hf O Hf O O O Hf O Hf Hf O Hf O O Hf O O O O Hf Hf Hf O Hf O O O O O Hf O Hf O O O Al O O O O B Al O B O Al O O B O B O O Al O", "tags": "11010011101110000100101101000010011000100000001101111100010111110011101111111111112121212122211211222122222122221212212212121221212111212111122211111111111111111111", "positions_angstrom": [[7.608, 3.754, 12.73], [5.677, 7.49, 9.716], [6.332, 1.3, 5.376], [3.875, 3.895, 13.948], [5.314, 8.679, 8.583], [4.929, 1.329, 6.23], [4.522, 1.584, 12.409], [7.146, 3.484, 10.377], [4.137, 0.002, 13.45], [9.841, 3.925, 7.103], [6.362, 3.05, 13.495], [9.625, 8.189, 12.63], [2.629, 10.366, 12.772], [1.359, 10.039, 5.623], [8.41, 9.022, 7.57], [3.289, 8.158, 5.803], [5.456, 6.79, 6.599], [8.195, 2.658, 11.535], [3.045, 9.826, 7.816], [9.927, 9.384, 7.141], [4.409, 6.541, 10.171], [8.284, 3.799, 7.565], [7.539, 10.319, 11.367], [0.224, 1.118, 12.661], [10.483, 0.13, 6.268], [1.095, 10.464, 13.355], [7.74, 1.018, 6.15], [6.879, 6.454, 7.294], [4.402, 2.863, 6.31], [0.426, 1.409, 7.138], [2.82, 2.739, 10.566], [3.821, 6.833, 6.582], [3.861, 0.31, 5.539], [8.85, 3.287, 19.878], [8.901, 4.246, 13.495], [8.003, 7.577, 6.965], [0.567, 2.962, 7.529], [3.082, 6.84, 8.06], [1.536, 3.644, 10.296], [7.867, 2.301, 7.137], [8.279, 9.181, 9.162], [9.19, 0.723, 5.397], [6.716, 6.516, 8.913], [3.444, 5.372, 5.956], [4.472, 10.071, 8.589], [1.948, 3.514, 6.955], [7.533, 7.062, 17.353], [4.257, 0.188, 10.049], [2.856, 9.693, 6.185], [5.808, 2.684, 10.121], [0.352, 3.677, 11.499], [3.349, 5.76, 9.233], [6.272, 8.035, 11.097], [7.367, 1.673, 16.186], [8.104, 3.951, 9.156], [0.556, 2.949, 9.147], [3.469, 4.04, 6.905], [6.972, 4.67, 11.516], [7.447, 10.14, 6.932], [9.772, 8.866, 11.162], [4.797, 2.619, 13.682], [6.031, 7.716, 15.752], [2.706, 4.827, 14.693], [1.389, 4.845, 13.804], [3.98, 4.497, 8.41], [5.157, 0.792, 7.763], [2.022, 5.189, 9.994], [8.018, 8.448, 13.078], [6.798, 9.125, 12.18], [7.414, 4.981, 6.869], [8.851, 9.986, 10.434], [9.607, 0.859, 10.142], [7.553, 7.234, 19.389], [1.476, 1.478, 17.292], [4.142, 9.072, 19.132], [2.423, 2.496, 19.942], [8.978, 9.542, 16.159], [0.226, 9.08, 13.498], [6.363, 5.36, 16.055], [6.462, 3.008, 15.99], [6.339, 5.481, 19.614], [9.496, 0.636, 19.645], [2.374, 9.519, 23.615], [5.66, 7.887, 20.01], [2.371, 2.835, 22.09], [2.363, 3.573, 17.992], [5.871, 8.084, 22.096], [7.112, 9.379, 16.702], [4.122, 6.68, 21.61], [6.177, 2.589, 19.949], [9.373, 9.515, 23.62], [7.621, 9.202, 21.803], [2.371, 1.459, 23.562], [9.402, 7.754, 20.008], [1.322, 0.399, 14.964], [4.124, 0.17, 23.187], [10.29, 0.492, 16.285], [7.535, 0.558, 19.608], [2.372, 6.709, 23.565], [0.622, 9.202, 21.8], [0.625, 6.682, 21.609], [4.202, 7.143, 17.939], [0.622, 3.952, 21.797], [5.872, 2.836, 22.09], [7.623, 0.168, 23.188], [2.369, 4.267, 23.616], [7.62, 6.682, 21.609], [0.366, 3.111, 18.698], [4.121, 1.431, 21.606], [7.622, 5.419, 23.189], [0.624, 1.43, 21.604], [9.372, 2.835, 22.09], [7.561, 4.095, 17.728], [5.873, 4.264, 23.619], [5.441, 0.086, 19.712], [4.121, 5.419, 23.191], [7.623, 1.431, 21.605], [3.95, 7.856, 15.996], [0.623, 5.418, 23.188], [9.372, 6.706, 23.563], [0.914, 1.018, 19.331], [4.122, 3.953, 21.802], [2.526, 7.869, 19.96], [9.372, 8.085, 22.094], [9.845, 5.258, 19.075], [4.125, 9.205, 21.798], [9.372, 1.455, 23.558], [4.232, 4.014, 18.806], [2.373, 8.085, 22.093], [3.195, 0.464, 16.339], [0.623, 0.17, 23.186], [2.825, 0.089, 19.335], [4.218, 5.891, 19.508], [0.43, 9.852, 17.987], [5.871, 9.513, 23.624], [7.281, 1.074, 17.72], [9.373, 4.265, 23.617], [4.737, 9.674, 17.236], [4.313, 1.772, 19.446], [3.914, 1.925, 17.488], [0.694, 6.71, 19.451], [5.873, 1.453, 23.557], [7.623, 3.953, 21.8], [5.869, 6.704, 23.565], [7.207, 3.95, 19.418], [2.408, 4.182, 16.157], [0.728, 7.51, 17.659], [2.344, 9.034, 16.88], [3.795, 9.496, 14.798], [9.874, 3.905, 19.175], [9.928, 2.021, 11.405], [8.962, 1.89, 15.916], [1.143, 8.769, 17.52], [2.173, 5.327, 19.121], [10.43, 4.974, 12.908], [10.009, 6.641, 12.633], [4.249, 1.334, 14.652], [6.814, 4.173, 16.63], [5.476, 9.703, 12.937], [6.669, 6.634, 16.39], [6.744, 0.401, 15.416], [3.307, 6.326, 14.983], [4.328, 1.828, 10.624], [7.481, 9.212, 18.725]]}, "structure_after_r2SCAN": {"cell_angstrom": [10.5, 10.5, 29.0], "elements": "Si Si O O O Si O Si Si O O Si O O Si O O O O O O Si O O Si Si Si Si O O O Si O O O O Si O Si O O O O O Si O O O Si O O Si O Si O O Si O O O Si O Si O O O O O Si O Si O Hf O Hf O O O O O O O O O Hf Hf Hf Hf O O O O O O O Hf Hf Hf O O O O O Hf Hf O O O O Hf O Hf O O O Hf O Hf Hf O Hf O O Hf O O O O Hf Hf Hf O Hf O O O O O Hf O Hf O O O Al O O O O B Al O B O Al O O B O B O O Al O", "tags": "11010011101110000100101101000010011000100000001101111100010111110011101111111111112121212122211211222122222122221212212212121221212111212111122211111111111111111111", "positions_angstrom": [[7.702, 3.636, 12.756], [5.681, 7.492, 9.709], [6.332, 1.3, 5.376], [3.968, 3.741, 14.0], [5.314, 8.679, 8.583], [4.929, 1.329, 6.23], [4.566, 1.491, 12.426], [7.208, 3.436, 10.401], [4.254, -0.136, 13.482], [9.841, 3.925, 7.103], [6.461, 2.918, 13.526], [9.715, 8.048, 12.606], [2.744, 10.201, 12.828], [1.359, 10.039, 5.623], [8.41, 9.022, 7.57], [3.289, 8.158, 5.803], [5.456, 6.79, 6.599], [8.285, 2.577, 11.525], [3.045, 9.826, 7.816], [9.927, 9.384, 7.141], [4.414, 6.543, 10.174], [8.284, 3.799, 7.565], [7.682, 10.242, 11.43], [0.352, 1.021, 12.72], [10.483, 0.13, 6.268], [1.202, 10.328, 13.378], [7.74, 1.018, 6.15], [6.879, 6.454, 7.294], [4.402, 2.863, 6.31], [0.426, 1.409, 7.138], [2.858, 2.693, 10.541], [3.821, 6.833, 6.582], [3.861, 0.31, 5.539], [9.077, 3.081, 19.921], [9.001, 4.099, 13.534], [8.003, 7.577, 6.965], [0.567, 2.962, 7.529], [3.082, 6.84, 8.06], [1.571, 3.6, 10.288], [7.867, 2.301, 7.137], [8.279, 9.181, 9.162], [9.19, 0.723, 5.397], [6.716, 6.516, 8.913], [3.444, 5.372, 5.956], [4.472, 10.071, 8.589], [1.948, 3.514, 6.955], [7.74, 6.837, 17.409], [4.274, 0.163, 10.059], [2.856, 9.693, 6.185], [5.856, 2.652, 10.169], [0.436, 3.581, 11.541], [3.353, 5.761, 9.234], [6.316, 8.01, 11.086], [7.576, 1.455, 16.236], [8.104, 3.951, 9.156], [0.556, 2.949, 9.147], [3.469, 4.04, 6.905], [7.056, 4.586, 11.581], [7.447, 10.14, 6.932], [9.826, 8.7, 11.122], [4.9, 2.479, 13.701], [6.243, 7.505, 15.803], [2.812, 4.661, 14.759], [1.474, 4.711, 13.9], [3.98, 4.497, 8.41], [5.157, 0.792, 7.763], [2.045, 5.155, 10.01], [8.113, 8.301, 13.064], [6.909, 9.036, 12.188], [7.414, 4.981, 6.869], [8.948, 9.889, 10.443], [9.758, 0.741, 10.199], [7.808, 7.0, 19.431], [1.708, 1.257, 17.357], [4.4, 8.839, 19.189], [2.688, 2.25, 20.013], [9.198, 9.336, 16.238], [0.313, 8.956, 13.463], [6.599, 5.148, 16.075], [6.684, 2.795, 16.038], [6.589, 5.244, 19.68], [9.735, 0.443, 19.678], [2.635, 9.241, 23.682], [5.911, 7.636, 20.07], [2.633, 2.557, 22.157], [2.608, 3.347, 18.047], [6.133, 7.806, 22.162], [7.333, 9.164, 16.757], [4.383, 6.402, 21.676], [6.434, 2.347, 20.01], [9.635, 9.237, 23.687], [7.883, 8.924, 21.87], [2.633, 1.181, 23.629], [9.654, 7.499, 20.077], [1.46, 0.195, 15.004], [4.385, -0.108, 23.254], [10.499, 0.29, 16.367], [7.775, 0.326, 19.657], [2.634, 6.431, 23.632], [0.884, 8.924, 21.867], [0.886, 6.403, 21.676], [4.441, 6.925, 17.973], [0.883, 3.674, 21.864], [6.134, 2.558, 22.157], [7.885, -0.11, 23.255], [2.631, 3.989, 23.683], [7.882, 6.404, 21.676], [0.628, 2.868, 18.796], [4.382, 1.153, 21.673], [7.884, 5.141, 23.256], [0.886, 1.152, 21.671], [9.634, 2.557, 22.156], [7.795, 3.892, 17.76], [6.135, 3.986, 23.686], [5.687, -0.152, 19.766], [4.383, 5.141, 23.258], [7.885, 1.153, 21.672], [4.159, 7.666, 16.023], [0.884, 5.14, 23.254], [9.634, 6.428, 23.63], [1.17, 0.785, 19.393], [4.384, 3.675, 21.869], [2.801, 7.601, 20.032], [9.634, 7.807, 22.161], [10.11, 5.02, 19.095], [4.387, 8.927, 21.865], [9.634, 1.177, 23.625], [4.487, 3.789, 18.853], [2.635, 7.807, 22.16], [3.405, 0.253, 16.39], [0.885, -0.108, 23.253], [3.068, -0.161, 19.38], [4.466, 5.672, 19.553], [0.664, 9.621, 18.063], [6.133, 9.235, 23.691], [7.486, 0.851, 17.774], [9.634, 3.987, 23.684], [4.948, 9.462, 17.286], [4.564, 1.542, 19.495], [4.145, 1.7, 17.55], [0.952, 6.456, 19.511], [6.135, 1.175, 23.624], [7.884, 3.675, 21.867], [6.131, 6.426, 23.632], [7.436, 3.714, 19.439], [2.558, 3.992, 16.224], [0.992, 7.284, 17.742], [2.558, 8.824, 16.905], [3.978, 9.325, 14.838], [10.121, 3.668, 19.227], [10.03, 1.912, 11.454], [9.171, 1.676, 15.979], [1.375, 8.552, 17.576], [2.433, 5.082, 19.207], [10.53, 4.839, 12.956], [10.118, 6.503, 12.649], [4.404, 1.179, 14.688], [7.046, 3.966, 16.66], [5.614, 9.632, 12.969], [6.882, 6.422, 16.432], [6.953, 0.182, 15.471], [3.453, 6.141, 15.064], [4.37, 1.792, 10.641], [7.726, 8.98, 18.788]]}, "run_times": ["melt and quench of 2 cells with the learned potential PET-MAD, 64 runs (164 atoms): 2,103 to 6,297 s each on 4 vCPUs (AMD EPYC, Intel Xeon).", "r²SCAN relaxation, 128 runs (164 atoms): 118 to 925 s each on 16 vCPUs (AMD EPYC, Intel Xeon).", "HSE06 single point, 4 runs (164 atoms): 369 to 558 s each on 16 vCPUs (AMD EPYC)."]}